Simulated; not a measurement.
{"formula": "Mg2ZrPd", "space_group": "F-43m", "property": "orbital make-up of the electronic states", "method": {"name": "r²SCAN, with Löwdin's projections of the states", "program": "our DFT code", "known_error": "In our tests on 61 crystals, our DFT code and VASP agreed within 0.05 eV on a centre and 1 point on a share nine times in ten, but another choice of orbitals often changes a share by 10 to 60% of itself, and typically moves a centre by 0.1 eV, or by 0.3 for an early metal's d and 0.7 for a metal's p."}, "notes": ["Our DFT code projects the states on free atoms' orbitals, made orthogonal by Löwdin's method, and our own script averages over energy, so counts and shares are approximate.", "A shell's centre is the mean energy of the middle 80% of its filled states, over all its element's atoms, and its marks are the means around their 10% and 90% points. Its count includes its share of the bonds, so a formally empty shell has one too.", "Energies are from the Fermi level, and states are counted down to −12 eV, or −17 for Zr 4d. A shell may have gaps between its marks, so its centre is a mean and needn't be a level. Weight in a distant band can pull a mark far out, and the centre too.", "Densities of states are of both spins, and are converged to about 5%, except beside narrow peaks and in dips. Those at the Fermi level are averaged over about 0.1 eV, so beside a steep edge they take in its tail.", "The rest of the states lies in shells that aren't named, such as most elements' outer s, or in no orbital, as between the atoms. Most metals' empty p shells aren't projected on, so their neighbours' counts and shares take in part of that weight."], "caution": "Some of these results are doubtful; see the notes after them.", "values": {"filled_shells": {"Zr 4d": {"electrons_per_atom": 3.7, "centre_eV": -1.41, "lower_mark_eV": -3.8, "upper_mark_eV": -0.1}, "Pd 4d": {"electrons_per_atom": 9.3, "centre_eV": -3.22, "lower_mark_eV": -3.9, "upper_mark_eV": -2.4}}, "states_at_the_fermi_level_per_eV_per_atom": 0.16, "mean_states_per_eV_per_atom_in_ranges_from_the_fermi_level": {"−1.5 to 0 eV": 0.68, "−0.3 to 0 eV": 1.12, "0 to 0.3 eV": 0.065, "0 to 1.5 eV": 0.31}, "shares_at_the_fermi_level_percent": {"Zr 4d": 71, "Pd 4d": 6, "the rest": 24}, "states_at_the_fermi_level_per_eV_per_atom_of_its_element": {"Zr 4d": 0.46, "Pd 4d": 0.036}}, "structure": {"cell": {"a": 6.663}, "sites": [["Mg", "4a", 0, 0, 0], ["Mg", "4c", 0.25, 0.25, 0.25], ["Zr", "4b", 0.5, 0.5, 0.5], ["Pd", "4d", 0.75, 0.75, 0.75]], "relaxed_in": "r²SCAN", "starting_structure": "a calculated one from the Open Quantum Materials Database"}, "ground_state": {"method": "r²SCAN", "program": "our DFT code", "energy_above_hull_meV_per_atom": 60, "magnetic_order": "none"}, "notes_on_the_results": {"notes": ["Averaged over about 0.1 eV, the curve that gives the ranges' means has 0.407 at its own Fermi level, so the figures at the Fermi level depend much on how the states are smeared and sampled.", "Within 1.5 eV of the Fermi level the density of states, per eV and atom and averaged over about 0.1 eV, is highest (1.27) at −0.20 eV. It stays above half of that from −0.72 to −0.03 eV. Within 1.5 eV of the Fermi level it is lowest (0.067) at +0.15 eV.", "The remaining notes are on the crystal's structure and ground state.", "The ground state's bands, in r²SCAN, touch or overlap only slightly, and that functional can close a real gap."]}, "run_times": {"this_property": ["Our DFT code, r²SCAN single point with density of states (4 atoms, 9×9×9 k-mesh, 17×17×17 k-mesh for the density of states): 8 s on 4 vCPUs (AMD EPYC)."]}}